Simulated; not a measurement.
{"film": "amorphous In–Zn oxide (In:Zn = 5:1)", "defect": "one added Cl", "series": "Added Cl atoms in amorphous In–Zn oxide (In:Zn = 5:1), from site to site", "method": "Plane-wave PAW DFT in our DFT code, at the one k-point (¼, ¼, ¼) and at the film's own fixed lattice. r²SCAN found the structures, with the middle of a smooth cutoff at 330 eV in the searches and then at 540 eV. HSE06, DD-PBE0 and HISS are single points at those structures, at 510 eV. DD-PBE0 has 1/ε∞ = 0.244 of exact exchange, by the film's calculated ε∞, and HISS is a double range-separated hybrid. An even number of electrons was relaxed without spin, and then tested for a lower magnetic state in r²SCAN, but not in the hybrids. \"HSE06, relaxed\" is no single point, but has each structure converged again in HSE06. At each charge DFT relaxed starting structures about the site. Where a first round of those gave a form of the wanted sort, with an even number of electrons, a learned potential proposed more. The lowest form of that sort was taken, which needn't be the lowest in the cell. Where hops were searched, it then settled, step by step, into any lower minimum that it reaches with its charge kept, either over less than 0.2 eV or, if that minimum is no hop away, by a way no higher than its lowest hop. The film wasn't annealed about it. Only the ion Cl⁻ was searched, between the film's atoms or in the place of an O that it pushes out. The first starts lay within about 3.5 Å of the chosen O, and were followed wherever they relaxed to. A formation energy has the Fermi level at the same method's conduction edge, counts Cl from ½Cl₂ at rest, and has Kumagai and Oba's correction for a charge's images. The edges are from a 2×2×2 mesh through Γ. Electrons that spread over more than a quarter of the atoms are the band's, and give no value. Atoms' charges and spins, lengths and harmonic wavenumbers are r²SCAN's, the last with all but the defect's own atoms held. A free energy adds the ideal gases, those atoms' modes and an O₂'s spin states, less the chosen O's three modes for each O of the film that those atoms include or replace, and no other change in the film's vibrations or edges. To see whether the glass itself had relaxed, each of r²SCAN's forms was undone and relaxed, which can miss a gain. A form one hop away wasn't, and may include one. It's the end of a hop that was recorded, and others may end lower. In, Ga and Zn count as bonded to O, F or N within 2.65, 2.35 and 2.5 Å, and to Cl within 0.35 more. Two anions are bonded within 2.1 Å, or 2.3 with Cl. A metal's count of O leaves out an added O₂. Its bond to O is broken or made if it passes that length by 0.15 Å on both sides. Coordinates are in Å from the middle of the defect's anions, or from the O that has most of a lone hole, as are a form's distances to the chosen site and to other forms. The film's change leaves out any atom that is added or taken out, with its bonds.", "film's_making": "The film is modelled by 7 cubic, periodic and stoichiometric cells of 174 atoms, with no surface and no hydrogen of their own. A learned potential cooled each from a melt, at 30 K/ps from 1,900 to 700 K, at no pressure. Most compositions were cooled more slowly, but those like this one then tend to crystallise. 1 more of this film's cells was dropped for beginning to crystallise. r²SCAN relaxed the cells to zero pressure, though a cube keeps a shear stress of about 1 GPa, and aged them: it put a vacancy (neutral, and +2) or a proton at each O, or a hydride beside each metal atom, relaxed, undid that and relaxed again, and kept any form that was over 0.04 eV lower with no O–O or metal–metal bond. A wider search can still find lower ones. A sputtered or ALD film isn't made so, and its structure may differ.", "known_errors": "At 30 sites of ten such defects in three compositions, r²SCAN's search was repeated with up to twice the starts and other random shakes. Of their 55 forms, 51 kept their energy within 0.05 eV. The other four differed by 0.3 to 0.5 eV (20 to 35% of r²SCAN's mean gap), two each way, so a search can miss a lower form. In cells four times as large, relaxed again in r²SCAN at the lower cutoff and with no new search, 55 formation energies moved by 0.13 eV, and 39 levels by 0.12 (root mean squares; both about 9% of that gap). Those of charged added O, of two holes and of two trapped electrons moved by up to 0.5. At the same structures, 16 r²SCAN levels differed in VASP by 0.04 eV, and 47 formation energies by 0.08 (root mean squares; 3 and 6% of that gap).", "lab_check": "No energy or level of this defect in an amorphous film was compared with a measurement, so those and their trends with composition are unchecked. In crystals, the enthalpies of making ZnCl₂, GaCl₃ and InCl₃ from their metals' oxides and Cl₂, with O₂ given off, were compared with measured ones, at 298 K and with r²SCAN's harmonic modes. HSE06's were 0.06 eV off for each Cl (a root mean square; 25% of these small enthalpies), within our bar of 0.2 eV, r²SCAN's 28%, DD-PBE0's 24% and HISS's 9%. HSE06's changes between metals were off by 12% of the measured changes, within our bar of 50%. None has dispersion, which would lower these open crystals, so errors may cancel there. HSE06's gap of amorphous InGaZnO₄ is 21% under measured ones, and DD-PBE0's and HISS's are 8 to 9% over.", "cell": {"atoms": "In60 Zn12 O102", "side_Å": 13.31, "film's_density_g/cm³": 6.63}, "site": "cell 2, site 81, an O that was chosen at random, apart from its cell's others", "cell's_gap_eV": {"r²SCAN": 0.89, "HSE06": 1.91, "DD-PBE0": 2.54, "HISS": 2.81, "HSE06, relaxed": 1.98}, "calculated_static_permittivity_in_the_correction": 15.4, "charges": [{"charge": "−1", "starting_structures": "54", "it_is": "a chloride ion", "its_anions": [{"atom": "Cl", "its_metals_(and_how_many_O_each_has)": "In at 2.65 Å (5 O), In at 2.74 Å (6 O), In at 2.82 Å (5 O), In at 2.93 Å (5 O)", "Bader_charge_e": -0.68}], "from_the_chosen_site_Å": 5.49, "film's_change": {"furthest_move": "O by 1.23 Å", "move_over_0.5_Å": "6 O and 1 In", "bonds_broken": "4 In–O and 1 Zn–O", "bonds_made": "4 In–O"}, "atoms_within_3.5_Å_xyz": "Cl 0.00 0.00 0.00; In 1.02 -1.16 2.15; In -2.67 -0.51 0.32; In -0.29 1.90 2.06; O 1.33 2.19 -1.35; In 2.63 1.30 0.02; O -2.09 0.92 1.86; O 2.69 -0.45 1.18; O -1.73 -2.46 0.05; O -2.93 0.85 -1.19; In 0.18 -3.18 -0.84; O 0.58 -3.04 1.32; O 0.37 -2.16 -2.67", "its_own_atoms'_wavenumbers_cm⁻¹": [225, 198, 158], "formation_energy_eV": {"r²SCAN": -0.21, "HSE06": 0.16, "DD-PBE0": -0.15, "HISS": -0.29, "HSE06, relaxed": 0.13}, "of_which_the_images'_correction_in_r²SCAN_eV": 0.08, "to_add_for_a_free_energy_eV": {"against": "1 bar of Cl₂"}}], "notes": ["At charge −1, this is the form into which it settled while its hops were searched, 0.23 eV under the first search's lowest in r²SCAN.", "At charge −1, the film doesn't go back once the defect is undone, but in r²SCAN stays 0.21 eV over where it began."], "note_on_the_runs": "A run of rough relaxations has up to four, with the time of all and the steps of the longest.", "run_times": ["rough r²SCAN relaxations of a search, in our DFT code, 18 runs (174 to 175 atoms): 68 to 1,454 s each on 4 vCPUs (AMD EPYC, Intel Xeon).", "relaxations with a learned potential, and not DFT (175 atoms): 9 s on one shared H100.", "r²SCAN relaxation and single point, in our DFT code, 5 runs (174 to 175 atoms): 207 to 406 s each on 8 vCPUs (AMD EPYC, Intel Xeon).", "single points in HSE06, DD-PBE0, HISS, with the search for lower states, in our DFT code, 2 runs (175 atoms): 42 to 59 s each on one H100.", "HSE06 relaxation and single point, in our DFT code, 2 runs (175 atoms): 25 to 33 s each on one H100.", "r²SCAN force constants by finite differences, in our DFT code, 3 runs (174 to 175 atoms): 245 to 506 s each on 8 vCPUs (AMD EPYC, AMD EPYC 9755, Intel Xeon).", "the molecule Cl₂ in each method, with its modes, in our DFT code (2 atoms): 284 s on 8 vCPUs (AMD EPYC 9755).", "rough r²SCAN relaxations of a search, in our DFT code (174 atoms): 39 s on 8 vCPUs (AMD EPYC).", "single points in HSE06, DD-PBE0, HISS, with the search for lower states, in our DFT code (174 atoms): 1,539 s on 16 vCPUs (Intel Xeon).", "HSE06 relaxation and single point, in our DFT code (174 atoms): 1,966 s on 16 vCPUs (Intel Xeon).", "single points in r²SCAN, HSE06, DD-PBE0, HISS, with the search for lower states, in our DFT code (174 atoms): 3,506 s on 32 vCPUs (AMD EPYC).", "single points in HSE06, with the search for lower states, in our DFT code (174 atoms): 49 s on one H100."]}